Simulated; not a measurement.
{"formula": "As2O5", "space_group": "P4_12_12", "property": "refractive index and optical absorption", "method": {"name": "r²SCAN by independent particles, moved to HSE06's gap, without excitons, local fields, phonons or spin–orbit coupling", "program": "dft", "known_error": "In our tests on 54 crystals with direct gaps over 1.2 eV, it missed the refractive index measured below the gap by 3% on average, while Abbe numbers were about a quarter too high, and absorption near the edge was often only half the measured."}, "notes": ["The onsets share the error of HSE06's gap. In our tests on 150 semiconductors to which it gave 1 to 4 eV, HSE06 missed the measured gap by 0.3 eV on average, and was up to about 1 eV too narrow in ionic ones.", "The remaining notes are on the crystal's structure and ground state.", "A measured crystal that otherwise matches it is reported with a distortion to a lower symmetry, which the calculated one lacks.", "The gap in r²SCAN is typically 20 to 30% too narrow, by our tests."], "values": {"refractive_index_at_long_wavelengths": 1.81, "electronic_permittivity": 3.26, "refractive_index_at_589_nm": 1.83, "refractive_index_at_589_nm_by_polarisation": {"across c": 1.84, "along c": 1.82}, "birefringence_at_long_wavelengths": 0.013, "birefringence_at_589_nm": 0.011, "abbe_number": 42, "onset_of_direct_absorption_at_1_per_μm_eV": 4.65, "onset_above_band_gap_eV": 0.96, "onset_of_direct_absorption_at_10_per_μm_eV": 5.59, "direct_absorption_at_589_nm_per_μm": 0, "efficiency_of_an_ideal_solar_cell_0.5_μm_thick_by_direct_absorption_percent": 0.0}, "structure": {"cell": {"a": 8.609, "c": 4.634}, "sites": [["As", "4a", 0.0978, 0.0978, 0], ["As", "4a", 0.7159, 0.7159, 0], ["O", "4a", 0.4444, 0.4444, 0], ["O", "8b", 0.0244, 0.7552, 0.6742], ["O", "8b", 0.1554, 0.264, 0.7692]], "relaxed_in": "r²SCAN", "starting_structure": "a measured one from the Crystallography Open Database"}, "ground_state": {"method": "r²SCAN", "program": "dft", "energy_above_hull_meV_per_atom": 0, "magnetic_order": "none"}, "notes_on_the_results": {"notes": ["Every transition is moved up by 1.25 eV, which makes the least direct gap 3.69 eV, as in HSE06. That is also its band gap.", "The transition across r²SCAN's least direct gap, at Γ, is forbidden or nearly so: its Kane energy 2|p|²/m is under 0.01 eV. The first transition at that point whose mean Kane energy is 1 eV or more lies 0.96 eV higher.", "Direct absorption that is under 1 per μm, but can still matter in a thick piece, begins at the least direct gap of 3.69 eV.", "The polarisations' onsets lie close together: their spread, from where one reaches 1 per μm to where all do, is 0.04 eV.", "Up to 11 eV, the mean ε₂, smoothed, has a peak of 2.2 at 8.8 eV."]}, "run_times": {"this_property": ["HSE06 single point (28 atoms, 45 k-points): 35 s on 16 vCPUs (AMD EPYC).", "r²SCAN single point with independent-particle optics, 2 runs (28 atoms, 54 k-points): 32 s (1 k-point for the optics, 39 empty bands) and 9.5 min (77 empty bands) on 4 vCPUs (AMD EPYC).", "Together these used 49 vCPU-minutes."]}}